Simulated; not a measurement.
{"formula": "Ta6Mo5Sb", "space_group": "Immm", "property": "plasma frequency and Fermi velocity", "method": {"name": "r²SCAN", "program": "The DFT code and BoltzTraP2 26.3.1", "known_error": "In our tests on 28 metals, its plasma frequencies missed the measured ones by 13% in the median and were mostly too high, most of all in the magnets Fe and FeSn, at 1.7 and 2.6 times the measured."}, "notes": ["BoltzTraP2 interpolated the bands from 1178 irreducible k-points. The sums over the Fermi surface are at 300 K, without spin–orbit coupling. The plasma frequency is Drude's, unscreened. All electrons are taken to have one mean free path λ, which isn't calculated. Correlations that make electrons heavier are left out."], "values": {"plasma_frequency_eV": 3.12, "rms_fermi_velocity_1e5_m_per_s": 3.67, "resistivity_times_mean_free_path_1e-16_ohm_m2": 20.6, "lowest_plasma_frequency_eV": 2.93, "highest_plasma_frequency_eV": 3.3, "resistivity_times_mean_free_path_along_best_axis_1e-16_ohm_m2": 17.9, "resistivity_times_mean_free_path_along_worst_axis_1e-16_ohm_m2": 22.3}, "structure": {"cell": {"a": 4.586, "b": 6.531, "c": 13.717}, "sites": [["Ta", "4g", 0, 0.232, 0], ["Ta", "8l", 0, 0.256, 0.3284], ["Mo", "2b", 0, 0.5, 0.5], ["Mo", "4i", 0, 0, 0.1686], ["Mo", "4j", 0.5, 0, 0.3389], ["Sb", "2c", 0.5, 0.5, 0]], "relaxed_in": "r²SCAN", "starting_structure": "a calculated one from the Alexandria database"}, "ground_state": {"method": "r²SCAN", "program": "dft", "energy_above_hull_meV_per_atom": 44, "magnetic_order": "none"}, "notes_on_the_results": {"notes": ["The plasma frequency is 3.30 eV along b, 3.12 along c and 2.93 along a, with a root mean square of 3.12. On their own k-mesh, these sums have 0.47 states per eV and atom at the Fermi level.", "The resistivity times λ is 17.9 × 10⁻¹⁶ Ω m² along b, 22.2 along c and 22.3 along a, with a harmonic mean of 20.6."]}, "run_times": {"this_property": ["r²SCAN single point with band energies, 7 runs (12 atoms, 240 k-points): from 9 s (bands at 188 k-points) to 47 s (bands at 1,178 k-points) on 16 vCPUs, summing to 3.1 min.", "BoltzTraP2, band interpolation and Boltzmann transport, 4 runs (12 atoms, 9 bands): from 4 s (66 irreducible k-points) to 9 s (1,178 irreducible k-points) on 4 vCPUs (Intel Xeon), summing to 24 s.", "Together these used 51 vCPU-minutes."]}}